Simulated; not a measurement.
{"material": "P-31m Ta₂N(0001) on Fd-3m LaPt₂(111)", "family": "joints between two conductors", "design": {"substrate": "LaPt2", "film": "Ta2N", "fit": 1}, "method": "One abrupt interface between two stoichiometric slabs in vacuum, at 0 K, with the film strained to the substrate. Indices are on the axes of each space group's standard setting. Each crystal was relaxed beforehand in r²SCAN+rVV10 in VASP. The learned potential PET-MAD ranked its faces and endings, and with D3 chose the arrangement, and but for magnetic metals and some other magnets set the film's thinning and inner displacements and each slab's far face, which DFT holds as they are. r²SCAN+rVV10 in our DFT code (PAW, 480 eV, dipole correction) relaxed up to 6 Å on each side of the interface, and the same atoms of each slab alone, for up to three pairs of endings. The values are those of the pair with the highest work of separation less the cost of its two cuts, which is the potential's less what the bare slabs gain in DFT.", "check_against_measurements": {"summary": "The works were compared with published values for 30 pairs. The 6 pairs of solid elements, whose values rest on estimated surface energies, were 0.27 J/m² off (root mean square), but the 24 of a metal on a carbide, nitride or boride, mostly measured as liquid drops and then raised by 28% (the median by which the solid metals' calculated surface energies exceed their liquids' measured surface tensions), were 1.3 J/m² too high on average, and their differences hardly beat predicting none (1.15 against 1.26 J/m²). The work functions of 41 faces, nearly all of elements, were 0.31 eV off, and 0.11 eV too low on average. Works between other compounds, and the distance, are unchecked. About a fifth of the library was added after this comparison: most of its magnets, ordered alloys and semimetals, every crystal of over 24 atoms, and those with Pr, Nd or a noble gas.", "properties": {"work of separation": {"bar": "missed, with an error in a change of 1.18 J/m², against a bar of 0.45 and 1.44 for predicting no change", "least_change_taken_as_resolved": "1.45 J/m²"}, "contact potential": {"bar": "missed, with an error in a change of 0.41 eV, against a bar of 0.30 and 0.82 for predicting no change", "least_change_taken_as_resolved": "0.45 eV"}}}, "warnings": ["Nothing tests how far the two crystals would react in time, or whether this interface could be grown. Other faces, endings or oxygen contents can give very different values."], "substrate": {"formula": "LaPt2", "space_group": "Fd-3m", "lattice_lengths_A": [7.801, 7.801, 7.801], "face": "(111)", "cells_in_the_ending": 1, "outer_planes_before_relaxing": "Pt, La at 0.6 Å, Pt₃ at 2.3 Å", "on_the_relaxed_bare_face": "each element's outermost atom lies at a depth of 0.0 Å for Pt and 0.3 Å for La", "bare_work_function_eV": 3.91}, "film": {"formula": "Ta2N", "space_group": "P-31m", "lattice_lengths_A": [5.279, 5.279, 4.923], "face": "(0001)", "cells_in_the_ending": 1, "outer_planes_before_relaxing": "Ta₃, N at 1.2 Å, Ta₃ at 2.4 Å", "on_the_relaxed_bare_face": "each element's outermost atom lies at a depth of 0.0 Å for Ta and 1.1 Å for N", "note": "The lattice lengths are the unstrained crystal's, and the bare levels the strained film's.", "bare_work_function_eV": 4.86}, "fit": "1 cell of Ta₂N(0001) on 1 of LaPt₂(111), with [2-1-10] along [10-1], in 26.3 Å² and 45 atoms; the film is strained by +4.5% and +4.5% in the plane and −4.3% along its normal", "values": {"work_of_separation_J_per_m2": 3.82, "shortest_distance_across_A": 2.66, "contact_potential_eV": 0.95}, "standard_errors": {}, "definitions": {"work_of_separation_J_per_m2": "The energy to part the interface into two relaxed slabs, with the film still strained.", "shortest_distance_across_A": "The shortest distance between an atom of the substrate and one of the film.", "contact_potential_eV": "The film's work function less the substrate's, on the bare faces that join."}, "search": ["the learned potential PET-MAD, with D3's dispersion, relaxed 96 placings of 9 pairs of endings, and has a work of separation of 3.94 J/m² for this one", "LaPt₂ ends, before relaxing and in one cell of its face, in Pt, La at 0.6 Å, Pt₃ at 2.3 Å", "Ta₂N ends, before relaxing and in one cell of its face, in Ta₃, N at 1.2 Å, Ta₃ at 2.4 Å"], "other_endings": ["in the same DFT with Ta₂N ending in N, Ta₃ at 1.2 Å, N at 2.5 Å (the cut goes through a plane of N₂, and leaves it partly filled, with N), which ranks 0.47 J/m² behind: contact potential +0.88 eV and work of separation 3.15 J/m², with a bare work function of 4.79 eV for Ta₂N and Ta–Pt nearest across (its joined cell's furthest atom, of N, moved 0.28 Å)", "in the same DFT with LaPt₂ ending in La, Pt at 0.6 Å, La at 1.1 Å, Pt₃ at 2.8 Å, which ranks 0.51 J/m² behind: contact potential +1.43 eV and work of separation 3.41 J/m², with a bare work function of 3.43 eV for LaPt₂ and Ta–Pt nearest across (its joined cell's furthest atom, of La, moved 0.32 Å)"], "bonding": "shortest distance across 2.66 Å (Ta–Pt, the film's atom first); contacts within 1.17 times their covalent radii and 0.7 Å of both atoms' shortest: Ta–Pt 11.4 per nm² at 2.66–2.67 Å, Ta–La 11.4 per nm² at 3.27–3.30 Å", "structure": {"cell_A": [[5.516, 0.0, 0.0], [-2.758, 4.777, 0.0], [0.0, 0.0, 40.96]], "symbols": "La Pt Pt Pt La Pt La Pt Pt Pt La Pt La Pt Pt Pt La Pt N N Ta Ta Ta N Ta Ta Ta N N Ta Ta Ta N Ta Ta Ta N N Ta Ta Ta N Ta Ta Ta", "substrate_atoms": 18, "positions_from_the_learned_potential_A": [[-0.01, 3.2, 6.79], [4.16, 0.79, 8.31], [1.38, 0.79, 8.3], [2.76, 3.2, 8.3], [0.0, 3.19, 10.07], [2.76, 1.59, 10.56], [5.51, 0.0, 11.12], [1.38, 2.39, 12.81], [-1.38, 2.39, 12.81], [2.76, 0.0, 12.81], [-0.0, 0.01, 14.53], [-0.0, 3.19, 15.05], [2.75, 1.6, 15.61], [-1.37, 4.0, 17.29], [1.39, 3.97, 17.29], [-0.02, 1.6, 17.29], [2.76, 1.59, 18.91], [0.02, 0.0, 19.65], [2.75, 4.72, 34.17], [2.75, 1.53, 34.17], [4.55, 1.47, 33.32], [1.91, 3.13, 33.32], [1.79, 0.02, 33.32], [-0.01, 3.13, 32.18], [0.91, 4.72, 31.0], [3.67, 3.13, 31.0], [0.91, 1.53, 31.0], [2.75, 4.72, 29.81], [2.75, 1.54, 29.81], [4.58, 1.53, 28.63], [1.83, 3.13, 28.63], [-0.93, 4.73, 28.63], [-0.01, 3.13, 27.46], [0.91, 4.73, 26.29], [3.66, 3.13, 26.3], [0.92, 1.53, 26.3], [2.75, 4.73, 25.11], [2.75, 1.54, 25.11], [4.58, 1.52, 23.9], [1.83, 3.13, 23.92], [-0.94, 4.71, 23.92], [-0.01, 3.13, 22.78], [0.96, 4.72, 21.63], [3.65, 3.19, 21.63], [0.92, 1.52, 21.64]], "relaxed_positions_A": [[-0.01, 3.2, 6.79], [4.16, 0.79, 8.31], [1.38, 0.79, 8.3], [2.76, 3.2, 8.3], [0.0, 3.19, 10.07], [2.76, 1.59, 10.56], [5.51, 0.0, 11.12], [1.38, 2.39, 12.81], [-1.38, 2.39, 12.81], [2.76, 0.0, 12.81], [-0.0, -0.0, 14.54], [-0.0, 3.18, 15.05], [2.75, 1.59, 15.6], [-1.38, 3.98, 17.27], [1.38, 3.96, 17.27], [-0.01, 1.58, 17.27], [2.76, 1.57, 18.85], [0.01, -0.03, 19.68], [2.75, 4.73, 34.2], [2.76, 1.55, 34.2], [4.55, 1.48, 33.35], [1.91, 3.14, 33.35], [1.79, 0.03, 33.35], [-0.0, 3.15, 32.22], [0.92, 4.74, 31.03], [3.67, 3.14, 31.04], [0.91, 1.55, 31.03], [2.75, 4.74, 29.85], [2.75, 1.56, 29.85], [4.58, 1.55, 28.66], [1.84, 3.15, 28.66], [-0.93, 4.75, 28.66], [-0.01, 3.15, 27.5], [0.91, 4.74, 26.32], [3.68, 3.14, 26.32], [0.9, 1.56, 26.31], [2.75, 4.74, 25.1], [2.75, 1.55, 25.11], [4.59, 1.55, 23.9], [1.83, 3.16, 23.9], [-0.92, 4.74, 23.9], [-0.01, 3.15, 22.75], [0.92, 4.79, 21.6], [3.62, 3.12, 21.61], [0.96, 1.53, 21.61]], "largest_force_eV_per_A": 0.077}, "run_times": ["structure search with the learned potential PET-MAD and D3 (45 atoms): 153 s on 16 vCPUs (AMD EPYC).", "r²SCAN+rVV10 relaxation of a slab in our DFT code, 3 runs (18 to 45 atoms): 58 to 451 s each on 16 vCPUs (AMD EPYC).", "r²SCAN+rVV10 single point of a slab in our DFT code, 3 runs (18 to 45 atoms): 60 to 358 s each on 16 vCPUs (AMD EPYC).", "r²SCAN+rVV10 relaxation of a slab in our DFT code, 4 runs (18 to 45 atoms): 24 to 81 s each on 16 vCPUs (AMD EPYC).", "r²SCAN+rVV10 single point of a slab in our DFT code, 4 runs (18 to 45 atoms): 20 to 102 s each on 16 vCPUs (AMD EPYC)."]}